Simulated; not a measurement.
{"series": "P on Y's site in different crystals", "what_changes": "the host, in order of its band gap", "about": "These values are gathered from the members' own records, and the series may have further members that aren't given here. A pair of members is compared in the methods that have both. The methods disagree on it if two put it in opposite orders, each by more than any stated margin, and it's otherwise too close to tell if one is within that margin. Signs are counted likewise. A percentage is null where the mean size is within the margin. Agreement between methods doesn't show that they're right.", "quantities": [{"quantity": "the donor level, at which it stops being positive, in eV below the conduction-band bottom", "methods_and_checks": ["Each member is one guest atom in a supercell at one k-point, corrected for the cell's size, and usually by a larger cell in r²SCAN, which in narrow gaps has four. With VASP its structures were searched for in PBEsol and relaxed in r²SCAN, with rVV10 where that is named. The hybrids HSE06 and DD-RSH-CAM, in our DFT code, start mainly from those and from each other's, and r²SCAN's levels are set against HSE06's band edges, so the three aren't independent. Spin–orbit coupling is left out. Where an element has several sites, members may be on different ones. A value that isn't settled is left out, and the members' own records have further doubts. On 104 measured levels r²SCAN was 14% of the gap off on average, which passed our mark. It missed on 3d metals on a site and in Ge. On 105 measured levels HSE06 was 13% of the gap off on average, which passed our mark. It missed on 3d metals on a site, on interstitials and in Ge. On 98 measured levels DD-RSH-CAM was 16% of the gap off on average, which passed our mark. It missed on 3d metals on a site, on interstitials, in Ge, on single acceptors, on interstitial hydrogen and on 3d metals. The tests of the method as it's run here weren't blind: the calculation, and our rules for which values count, were refined after results on those cases had been seen, though nothing was fitted to them. In earlier blind tests against measurement, all three passed our mark on hydrogen and missed it on single donors, and r²SCAN passed it on 3d metals and missed it on single acceptors. A level in the gap is never negative, so the tally of signs says nothing here."], "members": [{"member": "YAl3N4 (Cm)", "note": "It is (+2/0) in each method.", "r²SCAN": 0.21, "HSE06": 0.22, "DD-RSH-CAM": 0.24}, {"member": "Y2O3 (Ia-3)", "note": "It is (+2/0) in each method.", "r²SCAN": 1.94, "HSE06": 1.86, "DD-RSH-CAM": 2.09}, {"member": "Y3Al5O12 (Ia-3d)", "note": "It is (+2/0) in each method.", "r²SCAN": 3.48, "HSE06": 3.43, "DD-RSH-CAM": 3.85}, {"member": "YOF (R-3m)", "note": "It is (+2/0) in each method.", "r²SCAN": 2.58, "HSE06": 2.48, "DD-RSH-CAM": 2.99}], "agreement": {"margin": 0.05, "all methods": {"on_each_member's_sign": {"agree": 4, "disagree": 0}, "on_each_pair's_order": {"agree": 6, "disagree": 0}}, "HSE06 against r²SCAN": {"on_each_member's_sign": {"agree": 4, "disagree": 0}, "on_each_pair's_order": {"agree": 6, "disagree": 0}, "mean_difference": -0.055, "mean_absolute_difference_as_percent_of_the_mean_size": 2.9, "mean_absolute_difference_in_changes_between_members_as_percent_of_their_mean_size": 3.4}, "DD-RSH-CAM against r²SCAN": {"on_each_member's_sign": {"agree": 4, "disagree": 0}, "on_each_pair's_order": {"agree": 6, "disagree": 0}, "mean_difference": 0.24, "mean_absolute_difference_as_percent_of_the_mean_size": 11.7, "mean_absolute_difference_in_changes_between_members_as_percent_of_their_mean_size": 13.0}}}, {"quantity": "the acceptor level, at which it turns negative, in eV above the valence-band top", "methods_and_checks": ["Each member is one guest atom in a supercell at one k-point, corrected for the cell's size, and usually by a larger cell in r²SCAN, which in narrow gaps has four. With VASP its structures were searched for in PBEsol and relaxed in r²SCAN, with rVV10 where that is named. The hybrids HSE06 and DD-RSH-CAM, in our DFT code, start mainly from those and from each other's, and r²SCAN's levels are set against HSE06's band edges, so the three aren't independent. Spin–orbit coupling is left out. Where an element has several sites, members may be on different ones. A value that isn't settled is left out, and the members' own records have further doubts. On 104 measured levels r²SCAN was 14% of the gap off on average, which passed our mark. It missed on 3d metals on a site and in Ge. On 105 measured levels HSE06 was 13% of the gap off on average, which passed our mark. It missed on 3d metals on a site, on interstitials and in Ge. On 98 measured levels DD-RSH-CAM was 16% of the gap off on average, which passed our mark. It missed on 3d metals on a site, on interstitials, in Ge, on single acceptors, on interstitial hydrogen and on 3d metals. The tests of the method as it's run here weren't blind: the calculation, and our rules for which values count, were refined after results on those cases had been seen, though nothing was fitted to them. In earlier blind tests against measurement, all three passed our mark on hydrogen and missed it on single donors, and r²SCAN passed it on 3d metals and missed it on single acceptors. A level in the gap is never negative, so the tally of signs says nothing here."], "members": [{"member": "YAl3N4 (Cm)", "note": "None is counted, though there may be one, in each method."}, {"member": "Y2O3 (Ia-3)", "note": "None is counted, though there may be one, in each method."}, {"member": "Y3Al5O12 (Ia-3d)", "note": "It is (0/−2) in each method.", "r²SCAN": 5.0, "HSE06": 5.02, "DD-RSH-CAM": 6.32}, {"member": "YOF (R-3m)", "note": "It is (0/−2) in each method.", "r²SCAN": 5.04, "HSE06": 5.12, "DD-RSH-CAM": 6.46}], "agreement": {"margin": 0.05, "all methods": {"on_each_member's_sign": {"agree": 2, "disagree": 0}, "on_each_pair's_order": {"agree": 0, "disagree": 0, "too_close_to_tell": 1}}, "HSE06 against r²SCAN": {"on_each_member's_sign": {"agree": 2, "disagree": 0}, "on_each_pair's_order": {"agree": 0, "disagree": 0, "too_close_to_tell": 1}, "mean_difference": 0.05, "mean_absolute_difference_as_percent_of_the_mean_size": 1.0, "mean_absolute_difference_in_changes_between_members_as_percent_of_their_mean_size": null}, "DD-RSH-CAM against r²SCAN": {"on_each_member's_sign": {"agree": 2, "disagree": 0}, "on_each_pair's_order": {"agree": 0, "disagree": 0, "too_close_to_tell": 1}, "mean_difference": 1.37, "mean_absolute_difference_as_percent_of_the_mean_size": 27.3, "mean_absolute_difference_in_changes_between_members_as_percent_of_their_mean_size": null}}}, {"quantity": "formation energy from the elements at 0 K, with the Fermi level in mid-gap, in eV", "methods_and_checks": ["The guest comes from its element at 0 K, and any atom that it replaces returns to its own, so no compound limits their chemical potentials. The Fermi level is in the middle of HSE06's gap, and each method has its own lowest charge there. The elements have r²SCAN's structures and magnetic orders in each method, but for weak moments and moves worth under 0.05 eV, and any change that r²SCAN found in a larger supercell is added in each. Unless it's noted otherwise, the r²SCAN and rev-vdW-DF2 values are VASP's, shifted by our DFT code's difference from it on single points in r²SCAN. The HSE06 value comes from the same code and supercells as its levels, with no dispersion forces. The rev-vdW-DF2 value comes from single points in VASP on r²SCAN's structures and spins, at each charge within 0.5 eV of the lowest in r²SCAN. HSE06's and rev-vdW-DF2's formation energies haven't been checked against measurements."], "members": [{"member": "YAl3N4 (Cm)", "note": "HSE06's value rests on elemental Y, and a hybrid is poorly suited to a metal with partly filled d bands.", "r²SCAN": 0.13, "HSE06": 0.1, "rev-vdW-DF2": 0.27}, {"member": "Y2O3 (Ia-3)", "note": "HSE06's value rests on elemental Y, and a hybrid is poorly suited to a metal with partly filled d bands.", "r²SCAN": 5.32, "HSE06": 4.96, "rev-vdW-DF2": 5.56}, {"member": "Y3Al5O12 (Ia-3d)", "note": "HSE06's value rests on elemental Y, and a hybrid is poorly suited to a metal with partly filled d bands.", "r²SCAN": 8.63, "HSE06": 8.33, "rev-vdW-DF2": 8.15}, {"member": "YOF (R-3m)", "note": "HSE06's value rests on elemental Y, and a hybrid is poorly suited to a metal with partly filled d bands.", "r²SCAN": 5.75, "HSE06": 5.15, "rev-vdW-DF2": 6.09}], "agreement": {"margin": 0.1, "all methods": {"on_each_member's_sign": {"agree": 3, "disagree": 0, "too_close_to_tell": 1}, "on_each_pair's_order": {"agree": 6, "disagree": 0}}, "HSE06 against r²SCAN": {"on_each_member's_sign": {"agree": 3, "disagree": 0, "too_close_to_tell": 1}, "on_each_pair's_order": {"agree": 6, "disagree": 0}, "mean_difference": -0.323, "mean_absolute_difference_as_percent_of_the_mean_size": 6.5, "mean_absolute_difference_in_changes_between_members_as_percent_of_their_mean_size": 6.8}, "rev-vdW-DF2 against r²SCAN": {"on_each_member's_sign": {"agree": 4, "disagree": 0}, "on_each_pair's_order": {"agree": 6, "disagree": 0}, "mean_difference": 0.06, "mean_absolute_difference_as_percent_of_the_mean_size": 6.1, "mean_absolute_difference_in_changes_between_members_as_percent_of_their_mean_size": 9.9}}}]}